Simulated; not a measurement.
{"formula": "TiAuGa", "space_group": "F-43m", "property": "electronic permittivity and Born charges", "method": {"name": "HSE06 perturbation theory, with the ions held, on the structure from r²SCAN", "program": "dft", "known_error": "In our tests of HSE06 on 19 crystals without moments, the electronic permittivity was typically 2% from the measured one, and at worst 35% too low."}, "notes": ["The indices and the reflectance, at normal incidence, hold well below the gap and above the vibrations, and the polarisability is by Clausius and Mossotti's relation.", "The structure's stability wasn't tested in HSE06.", "The values leave out spin–orbit coupling.", "The remaining notes are on the crystal's structure and ground state.", "In an intermetallic compound, boride, carbide or silicide of a transition metal, the gap in r²SCAN can be too wide as well as too narrow.", "With spin–orbit coupling a gap in r²SCAN is usually too narrow, so it needn't be nearer the real one than the gap without."], "caution": "Some of these results are doubtful; see the notes after them.", "values": {"electronic_permittivity": 20.5, "refractive_index": 4.53, "principal_refractive_indices": [4.527, 4.527, 4.527], "birefringence": 0.0, "reflectance_below_the_gap": 0.407, "electronic_polarisability_Å3_per_formula_unit": 11.4, "electronic_permittivity_tensor": [[20.5, 0, 0], [0, 20.5, 0], [0, 0, 20.5]], "born_charges_e": [{"site": "Ti", "mean": 2.73}, {"site": "Au", "mean": -3.6}, {"site": "Ga", "mean": 0.87}]}, "structure": {"cell": {"a": 6.049}, "sites": [["Ti", "4a", 0, 0, 0], ["Au", "4c", 0.25, 0.25, 0.25], ["Ga", "4b", 0.5, 0.5, 0.5]], "relaxed_in": "r²SCAN", "starting_structure": "a calculated one from the Alexandria database"}, "ground_state": {"method": "r²SCAN", "program": "dft", "energy_above_hull_meV_per_atom": 17, "magnetic_order": "none"}, "notes_on_the_results": {"notes": ["Where the gap without exact exchange is narrow or closed, as it is here, HSE06's electronic permittivity can be far off.", "The remaining notes are on the crystal's structure and ground state.", "The crystal lies 17 meV per atom above another structure of this formula, one from our own calculations in space group P6_3mc."]}, "run_times": {"this_property": ["HSE06 single point (3 atoms, 5×5×5 k-mesh): 7 s on 16 vCPUs (Intel Xeon).", "HSE06 DFPT permittivity and Born charges with their ground state (3 atoms, 5×5×5 k-mesh, 6×6×6 k-mesh for the field's response in a reduced basis, 10×10×10 k-mesh for the sum of the electric susceptibility, 3×3×3 k-mesh for the exact exchange in that response): 2.4 min on 16 vCPUs (Intel Xeon).", "Together these used 40 vCPU-minutes."]}}